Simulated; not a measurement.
{"formula": "YPo", "space_group": "Fm-3m", "property": "plasma frequency and Fermi velocity", "method": {"name": "r²SCAN+rVV10", "program": "The DFT code and BoltzTraP2 26.3.1", "known_error": "In our tests on 28 metals, its plasma frequencies missed the measured ones by 13% in the median and were mostly too high, most of all in the magnets Fe and FeSn, at 1.7 and 2.6 times the measured."}, "notes": ["BoltzTraP2 interpolated the bands from 120 irreducible k-points. The sums over the Fermi surface are at 300 K, without spin–orbit coupling. The plasma frequency is Drude's, unscreened. All electrons are taken to have one mean free path λ, which isn't calculated. Correlations that make electrons heavier are left out.", "The remaining notes are on the crystal's structure and ground state.", "A real form can lie above another if it is made at high pressure or temperature. DFT can also misrank two forms, as r²SCAN puts rutile above anatase, and hcp Co above bcc.", "One compound that might be among its lowest competing phases, Y₈Po₃ (structure by analogy, space group C2/m, with 44 atoms in its primitive cell), went uncalculated, so the energy above the hull may be too low.", "Nearly all the compounds of Po from which the hull is built are copies of like elements' compounds, so a missing competing phase is likelier than usual."], "structure": {"cell": {"a": 6.304}, "sites": [["Y", "4a", 0, 0, 0], ["Po", "4b", 0.5, 0.5, 0.5]], "relaxed_in": "r²SCAN+rVV10", "starting_structure": "a measured one from the Crystallography Open Database"}, "values": {"plasma_frequency_eV": 5.4, "rms_fermi_velocity_1e5_m_per_s": 7.13, "resistivity_times_mean_free_path_1e-16_ohm_m2": 12.8}, "ground_state": {"method": "r²SCAN+rVV10", "program": "dft", "energy_above_hull_meV_per_atom": 79, "magnetic_order": "none"}, "notes_on_the_results": {"notes": ["On their own k-mesh, these sums have 0.69 states per eV and atom at the Fermi level.", "The remaining notes are on the crystal's structure and ground state.", "The crystal lies 79 meV per atom above another structure of this formula, one built by analogy with a form of YTe, in space group P-6m2."]}, "run_times": {"this_property": ["r²SCAN+rVV10 single point with band energies, 3 runs (2 atoms, 9×9×9 k-mesh): from 6 s (bands at 56 k-points) to 8 s (bands at 320 k-points) on 4 vCPUs (AMD EPYC), summing to 20 s.", "BoltzTraP2, band interpolation and Boltzmann transport, 2 runs (2 atoms, 6 bands): 14 s (120 irreducible k-points) and 15 s (56 irreducible k-points) on 4 vCPUs (AMD EPYC).", "Together these used 3.3 vCPU-minutes."]}}